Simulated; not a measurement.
{"formula": "CaCu6Ga6", "space_group": "Immm", "property": "plasma frequency and Fermi velocity", "method": {"name": "r²SCAN", "program": "The DFT code and BoltzTraP2 26.3.1", "known_error": "In our tests on 28 metals, its plasma frequencies missed the measured ones by 13% in the median and were mostly too high, most of all in the magnets Fe and FeSn, at 1.7 and 2.6 times the measured."}, "notes": ["BoltzTraP2 interpolated the bands from 1245 irreducible k-points. The sums over the Fermi surface are at 300 K, without spin–orbit coupling. The plasma frequency is Drude's, unscreened. All electrons are taken to have one mean free path λ, which isn't calculated. Correlations that make electrons heavier are left out."], "values": {"plasma_frequency_eV": 5.27, "rms_fermi_velocity_1e5_m_per_s": 7.36, "resistivity_times_mean_free_path_1e-16_ohm_m2": 13.9, "lowest_plasma_frequency_eV": 4.63, "highest_plasma_frequency_eV": 6.0, "resistivity_times_mean_free_path_along_best_axis_1e-16_ohm_m2": 11.4, "resistivity_times_mean_free_path_along_worst_axis_1e-16_ohm_m2": 15.8}, "structure": {"cell": {"a": 5.063, "b": 8.508, "c": 8.679}, "sites": [["Ca", "2a", 0, 0, 0], ["Cu", "4h", 0, 0.2651, 0.5], ["Cu", "8k", 0.25, 0.25, 0.25], ["Ga", "4g", 0, 0.3474, 0], ["Ga", "4i", 0, 0, 0.3489], ["Ga", "4j", 0.5, 0, 0.1975]], "relaxed_in": "r²SCAN", "starting_structure": "a calculated one from the Alexandria database"}, "ground_state": {"method": "r²SCAN", "program": "dft", "energy_above_hull_meV_per_atom": 0, "magnetic_order": "none"}, "notes_on_the_results": {"notes": ["The plasma frequency is 6.00 eV along a, 5.10 along b and 4.63 along c, with a root mean square of 5.27. On their own k-mesh, these sums have 0.28 states per eV and atom at the Fermi level.", "The resistivity times λ is 11.4 × 10⁻¹⁶ Ω m² along a, 15.4 along b and 15.8 along c, with a harmonic mean of 13.9."]}, "run_times": {"this_property": ["r²SCAN single point with band energies, 8 runs (13 atoms, 256 k-points): from 13 s (bands at 72 k-points) to 37 s (bands at 463 k-points) on 16 vCPUs (AMD EPYC), summing to 3.5 min.", "BoltzTraP2, band interpolation and Boltzmann transport, 4 runs (13 atoms, 6 bands): from 9 s (200 irreducible k-points) to 19 s (1,245 irreducible k-points) on 4 vCPUs (AMD EPYC), summing to 53 s.", "Together these used 59 vCPU-minutes."]}}